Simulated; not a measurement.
{"formula": "C7H6Cl2OS", "space_group": "P2_12_12_1", "property": "relaxed structure and formation energy", "method": {"name": "r²SCAN+rVV10", "program": "dft", "known_error": "On molecular and organic crystals with hydrogen in our tests, none with a Hubbard U, it put 14 formation energies 0.1 eV per atom below their measured enthalpies, and made volumes 5% too small, on average. Its competing phases and elements may have used any of our builds. Put on one zero, their energies agreed within 0.13 meV per atom in nine of ten, but about one magnetic run in fifty ended in another state."}, "notes": ["The hull is built from a list of measured and predicted phases of these elements, in the same method. Most of those were relaxed by a learned potential and then loosely by DFT, which in a few left the potential's cell as it was.", "The formation energy leaves out zero-point energy, which matters with so much hydrogen.", "The cohesive energy is relative to free atoms, and not to free molecules.", "An organic compound can lie far above the hull and still keep, since its bonds change only over high barriers.", "The groups are judged by their atoms' distances, and leave out bonds to metals.", "A label such as C1 counts that element's sites, in the structure's order.", "The formation energy is relative to graphite, H₂ molecules, O₂ molecules, orthorhombic S₈ and Cl₂ molecules.", "Our list of phases has no other structure of this formula, so none was compared.", "In a crystal of molecules, the gap in r²SCAN+rVV10 was typically 35 to 45% narrower than by G₀W₀ in our tests."], "values": {"formation_energy_eV_per_atom": -0.135, "energy_above_hull_meV_per_atom": 262, "cohesive_energy_eV_per_atom": 4.64, "band_gap_eV": 3.59, "gap_is_direct": false, "least_direct_gap_eV": 3.62, "density_g_per_cm3": 1.67, "volume_Å3_per_atom": 12.26, "magnetic_order": "none", "covalent_groups_of_non_metals_per_formula_unit": {"C7H6Cl2OS": 1}, "dimensions_of_bonding": 0, "is_polar": false, "nearest_neighbours_Å": {"C–H": 1.08, "C–C": 1.39, "O–S": 1.49, "C–Cl": 1.73}, "neighbours": {"C1, C2, C4 and C5": "1 H at 1.08 to 1.09 Å and 2 C at 1.39 Å (C–C–C 119°)", "C3": "2 C at 1.39 Å (122° apart) and 1 Cl at 1.73 Å", "C6": "2 H at 1.09 Å (114° apart), 1 Cl at 1.78 Å and 1 S at 1.83 Å (Cl–C–S 108°)", "C7": "2 C at 1.39 Å (122° apart) and 1 S at 1.79 Å", "H1, H2, H3, H4, H5 and H6": "1 C at 1.08 to 1.09 Å", "O": "1 S at 1.49 Å", "S": "1 O at 1.49 Å and 2 C at 1.79 and 1.83 Å", "Cl1 and Cl2": "1 C at 1.73 to 1.78 Å"}, "lowest_mixture_of_other_formulas": [{"formula": "C", "share_of_atoms": 0.382}, {"formula": "(H3O)Cl", "space_group": "R3m", "share_of_atoms": 0.294, "formation_energy_eV_per_atom": -0.969, "structure_is_from": "the Materials Project"}, {"formula": "CH4", "space_group": "I-43m", "share_of_atoms": 0.147, "formation_energy_eV_per_atom": -0.258, "structure_is_from": "the Materials Project"}, {"formula": "HCl", "space_group": "Cmc2_1", "share_of_atoms": 0.118, "formation_energy_eV_per_atom": -0.632, "structure_is_from": "the Materials Project"}, {"formula": "S", "share_of_atoms": 0.059}], "energy_above_that_mixture_meV_per_atom": 262}, "structure": {"cell": {"a": 4.491, "b": 9.126, "c": 20.335}, "sites": [["C", "4a", 0.0444, 0.1195, 0.4124], ["C", "4a", 0.0657, 0.8543, 0.4232], ["C", "4a", 0.1526, 0.9937, 0.4426], ["C", "4a", 0.1343, 0.34, 0.1286], ["C", "4a", 0.156, 0.605, 0.1391], ["C", "4a", 0.2244, 0.4817, 0.2898], ["C", "4a", 0.2395, 0.4653, 0.1595], ["H", "4a", 0.1141, 0.2265, 0.4294], ["H", "4a", 0.0636, 0.3922, 0.2879], ["H", "4a", 0.1527, 0.7585, 0.448], ["H", "4a", 0.1262, 0.5894, 0.2827], ["H", "4a", 0.2106, 0.2331, 0.1446], ["H", "4a", 0.248, 0.701, 0.1631], ["O", "4a", 0.0825, 0.209, 0.7676], ["S", "4a", -0.0008, 0.551, 0.7256], ["Cl", "4a", 0.0876, 0.5219, 0.8668], ["Cl", "4a", 0.1001, 0.9884, 0.0076]], "relaxed_in": "r²SCAN+rVV10", "before_relaxation": {"source": "a measured one from the Crystallography Open Database", "space_group": "P2_12_12_1", "cell": {"a": 4.626, "b": 9.283, "c": 20.717}, "sites": [["C", "4a", 0.0285, 0.12, 0.4107], ["C", "4a", 0.0394, 0.8631, 0.4198], ["C", "4a", 0.1267, 0.9969, 0.44], ["C", "4a", 0.151, 0.3519, 0.1316], ["C", "4a", 0.1626, 0.61, 0.1405], ["C", "4a", 0.226, 0.4956, 0.289], ["C", "4a", 0.2477, 0.4755, 0.1616], ["H", "4a", 0.09, 0.199, 0.4233], ["H", "4a", 0.093, 0.428, 0.2872], ["H", "4a", 0.096, 0.784, 0.4408], ["H", "4a", 0.149, 0.584, 0.2804], ["H", "4a", 0.196, 0.257, 0.1473], ["H", "4a", 0.231, 0.696, 0.1621], ["O", "4a", 0.0798, 0.1913, 0.7652], ["S", "4a", 0.0032, 0.5373, 0.7278], ["Cl", "4a", 0.1028, 0.5134, 0.8655], ["Cl", "4a", 0.1339, 0.9903, 0.0045]]}}, "measured": ["Measured at an unlisted temperature: a = 4.626 Å, b = 9.283 Å and c = 20.717 Å (Naso et al., New Journal of Chemistry, 2006; COD 7052348). The relaxed volume is 6.3% smaller. In the measured cell, the relaxed fractional coordinates put every atom but H within 0.18 Å of its measured place, and every H within 0.39 Å. A measured place of H is often rough, above all where it was found with X-rays, which hardly see H and put it too near the atom that it is bonded to."], "notes_on_the_results": {"notes": ["DFT reaches this structure both by itself and after a learned potential has taken the relaxation's first steps. No distortion of lower symmetry was looked for, except any that an order of spins or orbitals brings, so the crystal may be unstable against one.", "Its volume ends 6% smaller than in the measured structure from which it began. The calculation leaves out thermal and zero-point expansion.", "The strongest bonds, judged by their lengths, form separate C₇H₆OSCl₂ groups, and the shortest contact between those is H–O at 2.28 Å. Between atoms other than H it is C–O at 2.99 Å.", "No moments survive from a start with parallel spins.", "The band gap is indirect, from the zone-boundary point k = (0.5, 0, 0.5) to a point near k = (0.37, 0, 0). At their nearest, the two edges' k-points lie 0.24 Å⁻¹ apart. The least direct gap lies at a point near k = (0.46, 0, 0). Here k is in the reciprocal axes of the conventional cell."]}, "run_times": {"relaxation_and_ground_state": ["The learned potential PET-MAD, first guess at the structure, which DFT may not use (68 atoms): 37 s on 4 vCPUs (AMD EPYC).", "r²SCAN+rVV10 single point, 2 runs (68 atoms, 12 k-points, spin-polarised): 32 to 79 s each on 16 vCPUs (Intel Xeon).", "r²SCAN+rVV10 relaxation, 3 runs (68 atoms): from 37 s (56 k-points, 2 steps) to 87 s (12 k-points, 14 steps) on 16 vCPUs, summing to 2.9 min.", "r²SCAN+rVV10 single point with band energies, 3 runs (68 atoms, 12 k-points): from 32 s (bands at 41 k-points) to 34 s (bands at 8 k-points) on 16 vCPUs, summing to 99 s.", "Together these used 1.7 vCPU-hours."]}}